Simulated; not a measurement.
{"material": "amorphous SiO₂/largely crystalline HfO₂ with an oxide layer of 75% La and 25% P", "family": "dipole layers between amorphous silica and largely crystalline hafnia", "design": {"dopant": "La", "codopant": "P", "share": 25}, "added_cations_1e14_per_cm2": {"La": 5.44, "P": 1.81}, "method": "Learned potentials made this structure. NEP89 quenched the two films, and PET-MAD relaxed them, and then, with every mass set to 25 u, melted the middle of the stack at 5000 K, held it at 3200 K for 4.5 ps, cooled it to 1400 K in 9 ps and then to 100 K, and relaxed it. r²SCAN at 500 eV (PAW, Γ point, dipole correction) then relaxed it for up to 12 steps, towards 0.12 eV/Å. Atoms tagged 0 stayed where the potentials put them, and those tagged 2 moved as one body. The undoped stacks' and crystalline oxides' values were calculated beforehand in the DFT code, with the same PAW files. A threshold shift is the vacuum step of a blank, which is the same stack with a layer of HfO₂, less this stack's. In trials with P alone, no chain of bonds joined the silica to the hafnia in 3 of 16 cells. The shift of such a cell is that of two separate faces with the oxide between them, and not of a bonded gate stack.", "check_against_measurements": "This method missed its check: for six elements, differences between mean shifts were 0.32 V off, where 0.25 was allowed and predicting no change gives 0.44. That supports a large change's direction, and not its size. The other quantities are unchecked. No measured shift was compared for P.", "limits": "There is no silicon channel, gate metal or fixed charge, and the layer was put at the interface by hand. The potentials have no explicit long-range electrostatics. PET-MAD's energies favour large dipoles more than r²SCAN's do, so it probably exaggerates differences between layers. The slab's free faces can set its gap. The melt's height is fixed by an assumed volume for each oxide, which the added thickness mostly repeats.", "note": "This is one small glass. Its step scatters from glass to glass by 0.6 to 1.2 V, depending on the layer, so only the mean of many is a prediction. A state's shares are as the DFT code divides it among the atoms, and another division would give other shares.", "zero_of_the_shifts": "The blank only adds HfO₂ to HfO₂, which should shift nothing, yet its vacuum step lies 0.26 ± 0.05 V from that of the stack with no layer, for an unknown cause. So the zero of these shifts is unsure by about that much, and those from the blank were mostly more negative than the measured ones.", "threshold_shift_of_all_cells_V": {"mean": -0.515, "standard_error": 0.074, "cells": 128, "mean_from_the_stack_with_no_layer": -0.25}, "r2SCAN": {"vacuum_step_hafnia_less_silica_eV": 0.423, "slab_gap_eV": 3.832, "highest_filled_state_shares": {"O": 0.95, "Si": 0.0, "Hf": 0.05, "La": 0.0, "P": 0.0}, "lowest_empty_state_shares": {"O": 0.7, "Si": 0.25, "Hf": 0.0, "La": 0.05, "P": 0.0}, "threshold_shift_V": -0.97, "largest_force_left_eV_per_angstrom": 0.118, "dopants": {"La": {"effective_coordination_number": 4.15, "oxygen_bond_angstrom": 2.344, "share_of_its_oxygens_on_Si": 0.43, "share_of_its_oxygens_on_Hf": 0.38}, "P": {"effective_coordination_number": 3.98, "oxygen_bond_angstrom": 1.549, "share_of_its_oxygens_on_Si": 0.0, "share_of_its_oxygens_on_Hf": 0.62}}, "Si_O_Si_bridges": 44, "oxygens_on_one_Si": 8, "O_O_bonds": 0}, "structure_from_the_learned_potentials": {"cell_angstrom": [10.5, 10.5, 30.0], "elements": "O O Si Si O O O O O Si O O O Si Si Si O O Si O Si O O Si O Si O Si O O O O O O O Si Si O Si O Si Si Si O O O Si Si O Si O O O O Si O O Si O O O O O O Si O O O O O Si O Hf O O O O Hf Hf Hf O O O O O Hf O Hf O Hf O O O O Hf Hf O O Hf O O O Hf Hf Hf O O O O Hf O O Hf O O Hf Hf O O O O O O O O Hf O Hf O O O O Hf O O O Hf Hf O Hf O O Hf O O O O La O O O La La O O O P La La O O O O P La O", "tags": "0101110001010011111010110011101101100000001000010100000110111011010100112212122211112121211122221212111212221122211211221221111211121221222112121111111111111111111111", "positions_angstrom": [[4.548, 9.423, 6.322], [9.766, 3.371, 9.493], [1.286, 8.733, 8.931], [0.66, 2.537, 9.804], [2.314, 0.814, 17.152], [3.794, 0.422, 10.321], [8.358, 1.677, 8.492], [8.595, 7.397, 7.786], [8.01, 4.345, 7.598], [4.012, 6.69, 10.27], [7.079, 8.586, 5.833], [0.73, 1.496, 11.06], [4.397, 6.359, 8.709], [4.321, 5.8, 7.213], [6.487, 9.686, 13.19], [3.828, 9.754, 11.457], [9.038, 8.737, 10.051], [8.322, 5.037, 12.53], [9.31, 5.944, 11.69], [0.946, 1.65, 8.474], [9.374, 7.382, 9.192], [2.76, 8.645, 8.244], [6.052, 1.447, 9.781], [4.376, 4.224, 11.842], [8.089, 6.135, 5.606], [7.242, 4.876, 6.253], [7.632, 9.698, 11.998], [4.436, 1.792, 9.764], [5.022, 10.079, 12.501], [6.336, 0.711, 5.35], [4.085, 8.258, 10.808], [2.466, 6.26, 10.479], [6.229, 2.314, 7.39], [9.166, 7.469, 12.358], [2.829, 4.486, 12.335], [0.662, 1.818, 6.864], [0.393, 9.435, 6.256], [3.767, 2.085, 8.324], [6.037, 2.273, 5.792], [2.039, 2.406, 6.288], [8.977, 3.139, 8.061], [6.831, 1.205, 8.39], [1.065, 10.468, 11.526], [0.237, 0.528, 5.958], [6.647, 10.227, 7.769], [4.456, 2.57, 5.651], [3.451, 2.866, 6.907], [9.012, 8.949, 11.66], [1.895, 8.942, 5.815], [1.768, 4.987, 11.194], [9.952, 2.892, 6.779], [6.951, 3.549, 5.281], [3.434, 4.455, 7.189], [9.718, 8.455, 5.663], [8.378, 7.651, 6.198], [4.308, 3.117, 10.643], [1.656, 3.762, 10.127], [3.227, 8.516, 6.67], [10.26, 9.826, 12.217], [0.345, 5.415, 11.798], [7.529, 10.321, 17.227], [3.613, 6.975, 6.342], [5.283, 3.556, 12.975], [4.891, 5.664, 11.211], [6.135, 9.835, 6.272], [8.91, 6.131, 10.114], [0.512, 7.299, 9.108], [6.406, 5.34, 15.754], [0.296, 9.447, 7.87], [5.799, 5.492, 6.646], [6.798, 3.793, 16.035], [1.389, 9.573, 10.239], [1.438, 0.148, 23.19], [5.273, 8.903, 22.71], [1.147, 7.157, 21.002], [0.069, 0.152, 24.662], [2.741, 6.879, 17.192], [9.275, 1.898, 24.29], [1.437, 7.149, 23.188], [9.275, 8.897, 24.292], [5.34, 3.104, 16.366], [7.344, 2.989, 14.733], [3.877, 0.152, 20.825], [8.901, 5.4, 18.933], [5.318, 7.152, 24.669], [7.568, 7.067, 19.308], [8.13, 0.148, 24.718], [5.022, 5.373, 20.6], [2.55, 1.898, 22.906], [10.277, 5.455, 20.586], [1.098, 1.962, 19.193], [3.621, 1.954, 19.134], [0.07, 7.151, 24.663], [8.129, 3.649, 24.717], [4.022, 8.897, 24.294], [6.686, 7.149, 23.195], [6.336, 5.405, 18.978], [0.022, 5.404, 22.705], [2.458, 0.205, 19.276], [7.798, 1.899, 22.906], [3.908, 7.136, 20.626], [9.125, 0.04, 20.711], [7.679, 3.606, 19.315], [1.437, 3.649, 23.189], [4.978, 8.916, 20.573], [8.129, 7.148, 24.719], [5.318, 0.15, 24.667], [7.798, 5.4, 22.906], [6.526, 8.888, 19.287], [4.999, 1.91, 20.626], [7.8, 8.898, 22.906], [5.318, 3.65, 24.669], [4.022, 5.398, 24.295], [1.099, 5.361, 19.051], [1.136, 3.703, 21.088], [4.022, 1.897, 24.296], [7.582, 0.257, 19.374], [6.425, 7.028, 21.039], [0.023, 8.903, 22.706], [5.272, 5.403, 22.711], [2.292, 3.467, 17.224], [0.069, 3.65, 24.661], [2.877, 3.649, 24.717], [9.351, 1.769, 13.357], [3.67, 9.013, 18.954], [10.223, 1.876, 20.595], [6.428, 3.689, 21.01], [6.687, 0.148, 23.195], [6.395, 0.214, 21.065], [8.864, 1.888, 19.028], [9.143, 3.679, 20.761], [2.878, 0.148, 24.717], [2.465, 7.281, 19.104], [0.022, 1.903, 22.704], [2.551, 8.899, 22.902], [1.175, 8.929, 19.035], [9.274, 5.398, 24.291], [6.686, 3.649, 23.195], [5.271, 1.904, 22.711], [2.43, 3.585, 19.503], [9.03, 8.961, 18.56], [2.876, 7.148, 24.716], [10.38, 8.899, 20.559], [2.55, 5.399, 22.904], [0.397, 2.242, 16.235], [7.576, 7.655, 17.132], [6.474, 8.321, 13.957], [4.848, 1.843, 14.543], [9.187, 9.114, 15.876], [3.682, 5.191, 18.996], [9.81, 5.803, 15.473], [7.989, 6.737, 14.718], [7.803, 2.763, 12.417], [6.764, 0.519, 14.065], [9.114, 7.254, 20.626], [6.374, 1.916, 19.122], [8.353, 8.997, 17.143], [10.33, 4.593, 17.07], [8.92, 1.156, 15.384], [3.876, 3.66, 20.975], [1.174, 0.131, 21.011], [2.656, 2.212, 15.105], [2.461, 10.152, 12.337], [1.927, 2.113, 16.453], [4.146, 5.291, 16.783], [7.94, 3.575, 17.164]]}, "structure_after_r2SCAN": {"cell_angstrom": [10.5, 10.5, 30.0], "elements": "O O Si Si O O O O O Si O O O Si Si Si O O Si O Si O O Si O Si O Si O O O O O O O Si Si O Si O Si Si Si O O O Si Si O Si O O O O Si O O Si O O O O O O Si O O O O O Si O Hf O O O O Hf Hf Hf O O O O O Hf O Hf O Hf O O O O Hf Hf O O Hf O O O Hf Hf Hf O O O O Hf O O Hf O O Hf Hf O O O O O O O O Hf O Hf O O O O Hf O O O Hf Hf O Hf O O Hf O O O O La O O O La La O O O P La La O O O O P La O", "tags": "0101110001010011111010110011101101100000001000010100000110111011010100112212122211112121211122221212111212221122211211221221111211121221222112121111111111111111111111", "positions_angstrom": [[4.548, 9.423, 6.322], [9.765, 3.372, 9.479], [1.286, 8.733, 8.931], [0.656, 2.54, 9.808], [2.258, 1.009, 17.383], [3.796, 0.336, 10.236], [8.358, 1.677, 8.492], [8.595, 7.397, 7.786], [8.01, 4.345, 7.598], [4.002, 6.639, 10.286], [7.079, 8.586, 5.833], [0.749, 1.499, 11.057], [4.397, 6.359, 8.709], [4.321, 5.8, 7.213], [6.474, 9.78, 13.198], [3.845, 9.722, 11.431], [9.028, 8.751, 10.062], [8.288, 5.053, 12.555], [9.269, 5.963, 11.72], [0.946, 1.65, 8.474], [9.367, 7.391, 9.213], [2.76, 8.645, 8.244], [6.041, 1.446, 9.767], [4.311, 4.152, 11.894], [8.089, 6.135, 5.606], [7.242, 4.876, 6.253], [7.651, 9.752, 12.028], [4.415, 1.745, 9.771], [5.049, 10.085, 12.422], [6.336, 0.711, 5.35], [4.082, 8.206, 10.812], [2.446, 6.245, 10.475], [6.229, 2.314, 7.39], [9.154, 7.495, 12.374], [2.765, 4.462, 12.341], [0.662, 1.818, 6.864], [0.393, 9.435, 6.256], [3.767, 2.085, 8.324], [6.037, 2.273, 5.792], [2.039, 2.406, 6.288], [8.977, 3.139, 8.061], [6.831, 1.205, 8.39], [1.077, 10.468, 11.528], [0.237, 0.528, 5.958], [6.647, 10.227, 7.769], [4.456, 2.57, 5.651], [3.451, 2.866, 6.907], [9.008, 8.974, 11.677], [1.895, 8.942, 5.815], [1.728, 4.988, 11.198], [9.952, 2.892, 6.779], [6.951, 3.549, 5.281], [3.434, 4.455, 7.189], [9.718, 8.455, 5.663], [8.378, 7.651, 6.198], [4.244, 3.008, 10.723], [1.634, 3.776, 10.11], [3.227, 8.516, 6.67], [10.269, 9.841, 12.22], [0.31, 5.432, 11.793], [7.442, 10.53, 17.389], [3.613, 6.975, 6.342], [5.201, 3.524, 13.059], [4.848, 5.567, 11.205], [6.135, 9.835, 6.272], [8.883, 6.15, 10.132], [0.512, 7.299, 9.108], [6.481, 5.513, 15.832], [0.296, 9.447, 7.87], [5.799, 5.492, 6.646], [6.79, 3.972, 16.204], [1.359, 9.582, 10.225], [1.345, 0.371, 23.405], [5.18, 9.125, 22.926], [1.064, 7.363, 21.212], [-0.024, 0.374, 24.878], [2.716, 7.105, 17.433], [9.182, 2.12, 24.506], [1.344, 7.371, 23.404], [9.182, 9.119, 24.508], [5.302, 3.369, 16.565], [7.264, 3.031, 14.956], [3.788, 0.377, 21.053], [8.8, 5.611, 19.147], [5.225, 7.374, 24.884], [7.484, 7.285, 19.512], [8.037, 0.37, 24.934], [4.937, 5.595, 20.82], [2.457, 2.121, 23.122], [10.185, 5.67, 20.796], [1.001, 2.191, 19.397], [3.535, 2.172, 19.361], [-0.023, 7.373, 24.879], [8.036, 3.871, 24.933], [3.929, 9.119, 24.509], [6.593, 7.371, 23.41], [6.21, 5.641, 19.131], [-0.07, 5.626, 22.921], [2.374, 0.422, 19.507], [7.705, 2.121, 23.122], [3.832, 7.371, 20.861], [9.036, 0.234, 20.894], [7.599, 3.817, 19.52], [1.344, 3.871, 23.405], [4.895, 9.15, 20.793], [8.036, 7.37, 24.935], [5.225, 0.372, 24.883], [7.706, 5.622, 23.121], [6.434, 9.108, 19.486], [4.917, 2.133, 20.839], [7.707, 9.12, 23.122], [5.225, 3.872, 24.884], [3.929, 5.62, 24.51], [0.999, 5.562, 19.254], [1.046, 3.922, 21.299], [3.93, 2.119, 24.511], [7.493, 0.47, 19.578], [6.356, 7.232, 21.236], [-0.07, 9.125, 22.922], [5.179, 5.625, 22.927], [2.244, 3.659, 17.417], [-0.024, 3.872, 24.877], [2.784, 3.872, 24.933], [9.318, 1.842, 13.532], [3.589, 9.239, 19.182], [10.138, 2.09, 20.807], [6.344, 3.922, 21.201], [6.594, 0.37, 23.411], [6.315, 0.435, 21.269], [8.775, 2.1, 19.242], [9.052, 3.895, 20.966], [2.785, 0.37, 24.933], [2.39, 7.498, 19.345], [-0.07, 2.126, 22.92], [2.458, 9.121, 23.118], [1.087, 9.143, 19.257], [9.181, 5.62, 24.507], [6.593, 3.871, 23.41], [5.178, 2.126, 22.926], [2.349, 3.805, 19.727], [8.928, 9.134, 18.72], [2.784, 7.37, 24.932], [10.301, 9.112, 20.79], [2.457, 5.621, 23.12], [0.364, 2.419, 16.416], [7.431, 7.86, 17.295], [6.467, 8.436, 14.006], [4.841, 1.947, 14.86], [9.076, 9.267, 16.056], [3.568, 5.438, 19.254], [9.808, 5.923, 15.627], [8.052, 6.97, 14.888], [7.712, 2.793, 12.617], [6.703, 0.645, 14.04], [9.03, 7.481, 20.823], [6.284, 2.125, 19.316], [8.232, 9.184, 17.328], [10.291, 4.761, 17.289], [8.927, 1.29, 15.578], [3.789, 3.879, 21.196], [1.082, 0.36, 21.226], [2.636, 2.343, 15.317], [2.48, 10.13, 12.302], [1.896, 2.304, 16.664], [4.234, 5.611, 17.083], [7.908, 3.761, 17.352]]}, "run_times": ["melt and quench of 2 cells with the learned potential PET-MAD, 64 runs (166 atoms): 2,518 to 6,995 s each on 4 vCPUs (AMD EPYC, Intel Xeon).", "r²SCAN relaxation, 128 runs (166 atoms): 120 to 967 s each on 16 vCPUs (AMD EPYC, Intel Xeon).", "HSE06 single point, 4 runs (166 atoms): 465 to 1,938 s each on 16 vCPUs (AMD EPYC, Intel Xeon)."]}